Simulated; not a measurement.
{"formula": "NbRuPdPt", "space_group": "Pmmm", "property": "orbital make-up of the electronic states", "method": {"name": "r²SCAN, with Löwdin's projections of the states", "program": "our DFT code", "known_error": "In our tests on 61 crystals, our DFT code and VASP agreed within 0.05 eV on a centre and 1 point on a share nine times in ten, but another choice of orbitals often changes a share by 10 to 60% of itself, and typically moves a centre by 0.1 eV, or by 0.3 for an early metal's d and 0.7 for a metal's p."}, "notes": ["Our DFT code projects the states on free atoms' orbitals, made orthogonal by Löwdin's method, and our own script averages over energy, so counts and shares are approximate.", "A shell's centre is the mean energy of the middle 80% of its filled states, over all its element's atoms, and its marks are the means around their 10% and 90% points. Its count includes its share of the bonds, so a formally empty shell has one too.", "Energies are from the Fermi level, and states are counted down to −12 eV, or −17 for Nb 4d. A shell may have gaps between its marks, so its centre is a mean and needn't be a level. Weight in a distant band can pull a mark far out, and the centre too.", "Densities of states are of both spins, and are converged to about 5%, except beside narrow peaks and in dips. Those at the Fermi level are averaged over about 0.1 eV, so beside a steep edge they take in its tail.", "The rest of the states lies in shells that aren't named, such as most elements' outer s, or in no orbital, as between the atoms. Most metals' empty p shells aren't projected on, so their neighbours' counts and shares take in part of that weight.", "These states are calculated without spin–orbit coupling, which would split Pt 5d."], "structure": {"cell": {"a": 3.832, "b": 3.878, "c": 4.049}, "sites": [["Nb", "1a", 0, 0, 0], ["Ru", "1f", 0.5, 0.5, 0], ["Pd", "1g", 0, 0.5, 0.5], ["Pt", "1d", 0.5, 0, 0.5]], "relaxed_in": "r²SCAN", "starting_structure": "a calculated one from the Alexandria database"}, "values": {"filled_shells": {"Nb 4d": {"electrons_per_atom": 4.0, "centre_eV": -3.37, "lower_mark_eV": -6.0, "upper_mark_eV": -1.0}, "Ru 4d": {"electrons_per_atom": 7.3, "centre_eV": -2.5, "lower_mark_eV": -5.4, "upper_mark_eV": -0.6}, "Pd 4d": {"electrons_per_atom": 9.1, "centre_eV": -3.86, "lower_mark_eV": -5.8, "upper_mark_eV": -1.6}, "Pt 5d": {"electrons_per_atom": 8.8, "centre_eV": -4.06, "lower_mark_eV": -5.8, "upper_mark_eV": -1.5}}, "states_at_the_fermi_level_per_eV_per_atom": 0.73, "mean_states_per_eV_per_atom_in_ranges_from_the_fermi_level": {"−1.5 to 0 eV": 0.83, "−0.3 to 0 eV": 0.69, "0 to 0.3 eV": 0.58, "0 to 1.5 eV": 0.82}, "shares_at_the_fermi_level_percent": {"Ru 4d": 41, "Pt 5d": 22, "Pd 4d": 21, "Nb 4d": 11, "the rest": 5}, "states_at_the_fermi_level_per_eV_per_atom_of_its_element": {"Nb 4d": 0.32, "Ru 4d": 1.19, "Pd 4d": 0.6, "Pt 5d": 0.64}}, "ground_state": {"method": "r²SCAN", "program": "our DFT code", "energy_above_hull_meV_per_atom": 59, "magnetic_order": "none"}, "notes_on_the_results": {"notes": ["Within 1.5 eV of the Fermi level the density of states, per eV and atom and averaged over about 0.1 eV, is highest (1.32) at +1.20 eV. Within 1.5 eV of the Fermi level it is lowest (0.23) at +0.40 eV."]}, "run_times": {"this_property": ["Our DFT code, r²SCAN single point with density of states (4 atoms, 9×9×9 k-mesh, 4,624-point k-mesh for the density of states): 37 s on 4 vCPUs (AMD EPYC)."]}}